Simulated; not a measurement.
{"material": "amorphous B₀.₅Si₀.₅O₀.₃₉N₀.₉₁ on GaN", "family": "amorphous insulators on GaN and silicon carbide", "design": {"channel": "GaN", "host": "Si", "guest": "B", "share": 0.5, "nitrogen": 0.7}, "what": "one cell of amorphous B₀.₅Si₀.₅O₀.₃₉N₀.₉₁", "formula": "B30N54O24Si30", "method": "Quenched from the melt with the learned potential PET-MAD, which also gave the vibrations, and relaxed with its cell in r²SCAN (our DFT code). The gap with vibrations is from one snapshot, so its difference from the gap at rest is noisy. A gap is at Γ. It passes over one filled level for every 20 anions, and up to as many empty ones that are spread over fewer than ten atoms. The optical permittivity is from r²SCAN in VASP.", "check_against_measurements": {"summary": "Barriers for holes were compared with 18 photoemission values from three groups, mostly of simple oxides on GaN. A change of insulator within one group's values was 0.63 eV off, against 1.03 eV for predicting no change, but among the metal oxides alone it was hardly better than predicting no change. Barriers for electrons failed the same check (1.6 eV off, no better than no change), and oxynitrides, the interface's own dipole and the other properties are unchecked.", "properties": {"barrier for holes": {"bar": "missed, with an error in a change of 0.63 eV, where 0.5 was allowed and predicting no change gives 1.03", "least_change_taken_as_resolved": "0.65 eV"}}, "failed": {"barrier for electrons": "an error in a change of 1.63 eV, against a bar of 0.50 and 1.60 for predicting no change"}}, "known_limit": "Against 12 measured cases on GaN and SiC, ten of this method's conduction edges were within about 0.8 eV, as often high as low. MgO's was about 3 eV too low, and that of an oxide of Al and Ti 1.5 eV too high. So a change in the barrier for electrons between insulators was no better than predicting none.", "caveats": ["By our own rule, a cell is partly crystallised if its cations' strongest Bragg peak is over half a perfect crystal's. Glassy ones have 0.15 to 0.4 of it, and some lie between.", "The hybrid's gaps of these glasses can miss those of real films by about 2 eV either way. Silica's is 9.9 eV against a measured 8.9 (Afanas'ev and Stesmans, 2000), and MgO's barriers on GaN are 2.3 eV for holes and 0.1 for electrons, against a measured 1.2 and 2.8 (Supardan and colleagues, 2019)."], "quench_ps": 13.8, "partly_crystallised": false, "density_g_cm3": 2.243, "optical_permittivity_zz": 2.884, "gap_ev": {"r2scan": 3.882, "hse06": 4.748, "dielectric_dependent_pbe0": 6.374, "dielectric_dependent_pbe0_with_vibrations": 6.132}, "cations": {"B": {"anions_around": 3.0, "median_bond_angstrom": 1.442}, "Si": {"anions_around": 3.933, "median_bond_angstrom": 1.715}}, "largest_force_left_ev_angstrom": 0.055, "structure_from_learned_potential": {"lattice_angstrom": [[11.968, 0.0, 0.0], [0.0, 11.968, 0.0], [0.0, 0.0, 11.968]], "sites_fractional": [["N", 0.6237, 0.9592, 0.562], ["B", 0.4856, 0.2804, 0.1384], ["Si", 0.9521, 0.7027, 0.2715], ["B", 0.2074, 0.8423, 0.701], ["N", 0.3473, 0.5868, 0.7591], ["O", 0.1474, 0.9927, 0.0658], ["B", 0.4535, 0.3101, 0.8208], ["B", 0.8771, 0.1563, 0.5248], ["N", 0.5132, 0.1675, 0.0791], ["Si", 0.5508, 0.6452, 0.6192], ["N", 0.0716, 0.1678, 0.1977], ["N", 0.7909, 0.095, 0.6], ["Si", 0.0341, 0.0564, 0.1099], ["B", 0.3316, 0.6735, 0.6792], ["N", 0.6512, 0.754, 0.6134], ["Si", 0.802, 0.0395, 0.7364], ["N", 0.1108, 0.9143, 0.7022], ["Si", 0.0058, 0.0998, 0.3179], ["O", 0.7798, 0.0027, 0.2613], ["B", 0.6316, 0.4997, 0.4344], ["O", 0.4535, 0.261, 0.254], ["N", 0.3407, 0.0824, 0.3917], ["N", 0.7473, 0.3917, 0.6854], ["B", 0.6868, 0.6941, 0.5121], ["N", 0.5515, 0.532, 0.7105], ["Si", 0.2234, 0.1358, 0.4453], ["N", 0.6945, 0.9377, 0.7484], ["B", 0.7837, 0.0721, 0.3553], ["Si", 0.8838, 0.4412, 0.9592], ["B", 0.5416, 0.3189, 0.4892], ["Si", 0.1457, 0.6019, 0.4362], ["Si", 0.6074, 0.956, 0.4193], ["N", 0.0941, 0.0837, 0.4276], ["N", 0.138, 0.3678, 0.153], ["N", 0.0222, 0.3315, 0.4146], ["N", 0.8553, 0.4625, 0.467], ["N", 0.0143, 0.6521, 0.3993], ["N", 0.397, 0.359, 0.0829], ["N", 0.9299, 0.8166, 0.6723], ["Si", 0.7418, 0.6048, 0.2825], ["B", 0.581, 0.7545, 0.3342], ["O", 0.5049, 0.8971, 0.8059], ["N", 0.014, 0.5008, 0.9653], ["Si", 0.148, 0.357, 0.381], ["Si", 0.1341, 0.6902, 0.0901], ["Si", 0.7592, 0.3831, 0.545], ["O", 0.3533, 0.7882, 0.9122], ["B", 0.9919, 0.9086, 0.7115], ["B", 0.7792, 0.7951, 0.3693], ["N", 0.8709, 0.8248, 0.3005], ["O", 0.189, 0.1519, 0.5791], ["Si", 0.4667, 0.1149, 0.9565], ["B", 0.1473, 0.6329, 0.6782], ["N", 0.9111, 0.6047, 0.616], ["O", 0.8968, 0.308, 0.974], ["N", 0.2492, 0.2653, 0.3812], ["B", 0.8523, 0.4119, 0.7379], ["B", 0.3866, 0.9741, 0.4043], ["B", 0.9879, 0.2549, 0.6875], ["N", 0.2881, 0.9221, 0.7497], ["B", 0.8745, 0.9367, 0.2535], ["Si", 0.3134, 0.5079, 0.8793], ["B", 0.5959, 0.9669, 0.8142], ["O", 0.8508, 0.4753, 0.8319], ["B", 0.6987, 0.0549, 0.5391], ["O", 0.4728, 0.7397, 0.3725], ["N", 0.1542, 0.0583, 0.8567], ["N", 0.6281, 0.6854, 0.2464], ["B", 0.9187, 0.7143, 0.6514], ["N", 0.886, 0.1135, 0.3995], ["N", 0.663, 0.8332, 0.3767], ["B", 0.6873, 0.1163, 0.9153], ["O", 0.6757, 0.4956, 0.3303], ["N", 0.6279, 0.3919, 0.4932], ["B", 0.0618, 0.592, 0.8915], ["B", 0.1581, 0.4709, 0.218], ["O", 0.4726, 0.7478, 0.0955], ["Si", 0.0151, 0.0897, 0.8504], ["B", 0.6259, 0.2131, 0.0778], ["N", 0.1282, 0.5579, 0.5787], ["N", 0.7855, 0.6885, 0.4332], ["N", 0.2212, 0.2013, 0.0473], ["Si", 0.3791, 0.9083, 0.8563], ["N", 0.4556, 0.2569, 0.482], ["N", 0.2231, 0.4075, 0.935], ["N", 0.2218, 0.7269, 0.6772], ["N", 0.9384, 0.0013, 0.7669], ["Si", 0.016, 0.5094, 0.6617], ["O", 0.7846, 0.4769, 0.0433], ["Si", 0.8477, 0.1818, 0.9669], ["O", 0.4214, 0.5676, 0.2057], ["N", 0.6828, 0.0765, 0.4194], ["N", 0.9835, 0.1778, 0.5916], ["O", 0.2557, 0.6821, 0.4294], ["Si", 0.3112, 0.2982, 0.9865], ["B", 0.1468, 0.241, 0.1404], ["N", 0.6137, 0.599, 0.4979], ["N", 0.416, 0.6957, 0.5943], ["Si", 0.8983, 0.5995, 0.4709], ["Si", 0.6252, 0.4114, 0.7623], ["Si", 0.3706, 0.7514, 0.4634], ["O", 0.8361, 0.2791, 0.4968], ["N", 0.7193, 0.1599, 0.0247], ["O", 0.4896, 0.9599, 0.3573], ["Si", 0.1257, 0.4437, 0.0308], ["Si", 0.5312, 0.6406, 0.1569], ["O", 0.337, 0.8847, 0.4606], ["O", 0.1547, 0.5535, 0.1288], ["N", 0.5836, 0.0636, 0.8866], ["N", 0.3985, 0.2296, 0.8907], ["O", 0.546, 0.2986, 0.7503], ["N", 0.9761, 0.9906, 0.2213], ["Si", 0.3919, 0.2207, 0.3634], ["N", 0.9638, 0.0983, 0.9884], ["Si", 0.4252, 0.495, 0.0876], ["Si", 0.6532, 0.4345, 0.0329], ["N", 0.4159, 0.4234, 0.828], ["B", 0.0795, 0.1333, 0.5412], ["B", 0.6565, 0.8779, 0.6433], ["O", 0.2503, 0.7538, 0.1023], ["N", 0.7824, 0.1343, 0.8431], ["N", 0.8666, 0.6006, 0.2319], ["Si", 0.3594, 0.7204, 0.0261], ["N", 0.3483, 0.58, 0.9963], ["N", 0.3604, 0.0154, 0.9537], ["B", 0.4436, 0.5138, 0.7554], ["O", 0.1063, 0.679, 0.9553], ["B", 0.9176, 0.36, 0.4482], ["N", 0.1732, 0.4906, 0.3351], ["B", 0.185, 0.9827, 0.7704], ["N", 0.0783, 0.5844, 0.7713], ["N", 0.5637, 0.5392, 0.063], ["N", 0.9595, 0.38, 0.6823], ["O", 0.6486, 0.4133, 0.8952], ["O", 0.0096, 0.217, 0.7924], ["N", 0.6131, 0.3257, 0.1165], ["O", 0.0449, 0.7369, 0.1771], ["Si", 0.2272, 0.0663, 0.9826]]}, "structure_after_r2scan": {"lattice_angstrom": [[12.264, 0.02, 0.214], [0.02, 11.965, 0.075], [0.214, 0.075, 11.642]], "sites_fractional": [["N", 0.6294, 0.9581, 0.5646], ["B", 0.4792, 0.2802, 0.1413], ["Si", 0.9538, 0.7074, 0.2654], ["B", 0.2057, 0.8366, 0.701], ["N", 0.347, 0.5836, 0.7551], ["O", 0.1488, 0.9933, 0.0643], ["B", 0.4569, 0.3112, 0.8189], ["B", 0.8776, 0.1554, 0.5257], ["N", 0.5073, 0.1669, 0.0823], ["Si", 0.5476, 0.6474, 0.6145], ["N", 0.0743, 0.166, 0.1998], ["N", 0.7926, 0.0922, 0.6024], ["Si", 0.0372, 0.0556, 0.1115], ["B", 0.3303, 0.6713, 0.6749], ["N", 0.6485, 0.7523, 0.6144], ["Si", 0.8047, 0.0332, 0.7403], ["N", 0.1102, 0.9074, 0.7053], ["Si", 0.0114, 0.0973, 0.3222], ["O", 0.7905, 0.0074, 0.2552], ["B", 0.6358, 0.5017, 0.4277], ["O", 0.4468, 0.263, 0.2607], ["N", 0.3434, 0.0882, 0.4083], ["N", 0.7478, 0.396, 0.6843], ["B", 0.6883, 0.6924, 0.512], ["N", 0.551, 0.5348, 0.7097], ["Si", 0.2213, 0.1344, 0.4563], ["N", 0.6969, 0.933, 0.7535], ["B", 0.7916, 0.0739, 0.353], ["Si", 0.8794, 0.4369, 0.9654], ["B", 0.5425, 0.3256, 0.4925], ["Si", 0.1467, 0.606, 0.4302], ["Si", 0.6126, 0.9593, 0.4188], ["N", 0.0969, 0.0811, 0.4329], ["N", 0.1393, 0.3663, 0.1561], ["N", 0.0229, 0.3318, 0.4131], ["N", 0.8565, 0.4639, 0.4605], ["N", 0.0151, 0.6523, 0.392], ["N", 0.3932, 0.3591, 0.0845], ["N", 0.9322, 0.8157, 0.671], ["Si", 0.7443, 0.6077, 0.2658], ["B", 0.5846, 0.7585, 0.3281], ["O", 0.5024, 0.9116, 0.7905], ["N", 0.0091, 0.4944, 0.9693], ["Si", 0.1483, 0.3595, 0.3897], ["Si", 0.1364, 0.6903, 0.0856], ["Si", 0.7601, 0.3834, 0.5398], ["O", 0.367, 0.7878, 0.9052], ["B", 0.9936, 0.9052, 0.7133], ["B", 0.7783, 0.7954, 0.3656], ["N", 0.8711, 0.8257, 0.2964], ["O", 0.179, 0.1459, 0.5927], ["Si", 0.4654, 0.1145, 0.9571], ["B", 0.1459, 0.6293, 0.6761], ["N", 0.9106, 0.604, 0.6154], ["O", 0.8874, 0.303, 0.9818], ["N", 0.248, 0.2675, 0.3965], ["B", 0.8496, 0.4137, 0.7377], ["B", 0.3907, 0.9799, 0.4124], ["B", 0.9833, 0.2552, 0.688], ["N", 0.2837, 0.9178, 0.747], ["B", 0.8808, 0.9381, 0.2528], ["Si", 0.3147, 0.5068, 0.8801], ["B", 0.5964, 0.9702, 0.8122], ["O", 0.8491, 0.474, 0.8355], ["B", 0.7038, 0.0533, 0.5407], ["O", 0.4755, 0.7464, 0.3634], ["N", 0.1522, 0.0598, 0.8522], ["N", 0.6291, 0.6855, 0.2389], ["B", 0.9207, 0.7131, 0.6517], ["N", 0.8905, 0.1113, 0.4011], ["N", 0.6646, 0.8361, 0.3688], ["B", 0.686, 0.1115, 0.9231], ["O", 0.6852, 0.4972, 0.3215], ["N", 0.6322, 0.3924, 0.4886], ["B", 0.0569, 0.5865, 0.8922], ["B", 0.1585, 0.4698, 0.2185], ["O", 0.4675, 0.7457, 0.0979], ["Si", 0.0145, 0.0884, 0.8506], ["B", 0.6188, 0.2102, 0.0835], ["N", 0.1274, 0.5579, 0.5742], ["N", 0.7873, 0.6921, 0.4351], ["N", 0.2218, 0.2015, 0.0449], ["Si", 0.3794, 0.9116, 0.8477], ["N", 0.4525, 0.2724, 0.4932], ["N", 0.2228, 0.4086, 0.9335], ["N", 0.2214, 0.7215, 0.6754], ["N", 0.9396, 0.9979, 0.7691], ["Si", 0.0135, 0.509, 0.6592], ["O", 0.7772, 0.4738, 0.0499], ["Si", 0.8426, 0.1751, 0.9752], ["O", 0.4216, 0.5643, 0.2134], ["N", 0.6905, 0.0776, 0.4178], ["N", 0.9784, 0.1766, 0.5935], ["O", 0.2564, 0.6863, 0.4219], ["Si", 0.3119, 0.2995, 0.9858], ["B", 0.148, 0.2402, 0.1419], ["N", 0.614, 0.6012, 0.4909], ["N", 0.415, 0.6961, 0.5874], ["Si", 0.898, 0.6009, 0.4668], ["Si", 0.6251, 0.4152, 0.7605], ["Si", 0.3703, 0.7532, 0.4555], ["O", 0.8373, 0.279, 0.4948], ["N", 0.7135, 0.1555, 0.0347], ["O", 0.4945, 0.9702, 0.3673], ["Si", 0.122, 0.441, 0.0308], ["Si", 0.5278, 0.6392, 0.1593], ["O", 0.3372, 0.8861, 0.4575], ["O", 0.1505, 0.5536, 0.1276], ["N", 0.5846, 0.0626, 0.8907], ["N", 0.4011, 0.2298, 0.8893], ["O", 0.55, 0.3018, 0.7473], ["N", 0.9842, 0.9872, 0.2273], ["Si", 0.3886, 0.2277, 0.3781], ["N", 0.961, 0.0953, 0.9933], ["Si", 0.4239, 0.4942, 0.0906], ["Si", 0.6487, 0.4331, 0.0358], ["N", 0.4173, 0.4227, 0.8283], ["B", 0.0744, 0.1281, 0.5491], ["B", 0.6583, 0.8753, 0.6467], ["O", 0.2493, 0.7538, 0.0954], ["N", 0.7826, 0.1262, 0.8504], ["N", 0.87, 0.6089, 0.2215], ["Si", 0.3617, 0.7195, 0.0232], ["N", 0.3497, 0.5793, 0.9978], ["N", 0.358, 0.0175, 0.948], ["B", 0.4444, 0.514, 0.7538], ["O", 0.1063, 0.6721, 0.9514], ["B", 0.9196, 0.3616, 0.4454], ["N", 0.1766, 0.4911, 0.3356], ["B", 0.1826, 0.9789, 0.7685], ["N", 0.0736, 0.5808, 0.7697], ["N", 0.5598, 0.5382, 0.0623], ["N", 0.9554, 0.3799, 0.6803], ["O", 0.6477, 0.4132, 0.8956], ["O", 0.0061, 0.2174, 0.7952], ["N", 0.6047, 0.3236, 0.1196], ["O", 0.0472, 0.7446, 0.1696], ["Si", 0.2267, 0.0685, 0.9768]]}, "run_times": ["r²SCAN and HSE06 on the channel's crystal in our DFT code (4 atoms): 11 s on 16 vCPUs (Intel Xeon).", "melt, quench and vibrations of the glass with PET-MAD, 6 runs (138 atoms): 3,521 to 3,657 s each on 4 vCPUs (AMD EPYC).", "r²SCAN relaxation of the glass in our DFT code, with no result, 2 runs: 239 to 408 s each on 16 vCPUs (AMD EPYC, Intel Xeon).", "r²SCAN relaxation of the glass in our DFT code, 4 runs (138 atoms): 131 to 384 s each on 16 vCPUs (AMD EPYC, Intel Xeon).", "levels of the glass in our DFT code, once with HSE06 and twice with dielectric-dependent PBE0, 4 runs (138 atoms): 196 to 480 s each on 16 vCPUs (AMD EPYC, Intel Xeon).", "melt and quench of the insulator on the channel with PET-MAD, 10 runs (317 atoms): 929 to 4,450 s each on 16 vCPUs (AMD EPYC, Intel Xeon).", "r²SCAN relaxation of the stack in our DFT code, 10 runs (407 atoms): 324 to 1,122 s each on 16 vCPUs (AMD EPYC, Intel Xeon)."]}